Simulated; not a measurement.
{"formula": "Fe3Ni2Pd3", "space_group": "Pmmm", "property": "band gap", "method": {"name": "HSE06, without phonons or spin–orbit coupling", "program": "dft", "known_error": "In our tests HSE06 closed several narrow gaps, of up to 0.3 eV, and an optical one of 0.75 eV. A zero can also be false where the real crystal has a lower symmetry."}, "notes": ["The remaining notes are on the crystal's structure and ground state.", "r²SCAN puts the magnetic metals Cr, Fe and Co too low in energy beside many of their compounds, so one that has been made can seem unstable, most of all where that element is among its competing phases.", "r²SCAN can give a metal moments that are too large, or that the real one lacks, and can choose the wrong order."], "structure": {"cell": {"a": 3.629, "b": 3.752, "c": 7.568}, "sites": [["Fe", "1a", 0, 0, 0], ["Fe", "1c", 0, 0, 0.5], ["Fe", "1f", 0.5, 0.5, 0], ["Ni", "2r", 0, 0.5, 0.2412], ["Pd", "1h", 0.5, 0.5, 0.5], ["Pd", "2s", 0.5, 0, 0.2435]], "relaxed_in": "r²SCAN", "starting_structure": "a calculated one from the Alexandria database"}, "values": {"band_gap_eV": 0.0}, "ground_state": {"method": "r²SCAN", "program": "dft", "energy_above_hull_meV_per_atom": 39, "band_gap_eV": 0.0, "magnetic_order": "ferromagnetic"}, "notes_on_the_results": {"notes": ["Neither spin has a gap at the Fermi level in HSE06."]}, "run_times": {"this_property": ["HSE06 single point with band energies (8 atoms, 144 k-points, bands at 9 k-points, spin-polarised): 69 s on 16 vCPUs (AMD EPYC).", "HSE06 single point (8 atoms, 144 k-points, spin-polarised): 39 s on 16 vCPUs (AMD EPYC).", "Together these used 29 vCPU-minutes."]}}